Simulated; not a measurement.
{"material": "amorphous SiO₂/largely crystalline HfO₂ with an oxide layer of 75% Sm and 25% Zr", "family": "dipole layers between amorphous silica and largely crystalline hafnia", "design": {"dopant": "Zr", "codopant": "Sm", "share": 75}, "added_cations_1e14_per_cm2": {"Sm": 5.44, "Zr": 1.81}, "method": "Learned potentials made this structure. NEP89 quenched the two films, and PET-MAD relaxed them, and then, with every mass set to 25 u, melted the middle of the stack at 5000 K, held it at 3200 K for 4.5 ps, cooled it to 1400 K in 9 ps and then to 100 K, and relaxed it. r²SCAN in our DFT code at 500 eV (PAW, Γ point, dipole correction) then relaxed it for up to 12 steps, towards 0.12 eV/Å. Atoms tagged 0 stayed where the potentials put them, and those tagged 2 moved as one body. The undoped stacks' and crystalline oxides' values were calculated beforehand in our DFT code, with the same PAW files. A threshold shift is the vacuum step of a blank, which is the same stack with a layer of HfO₂, less this stack's. The learned potential is poor for open 4f shells, so it melted Y in place of Sm, and only the DFT relaxation tells the two apart. There Sm is trivalent, with its 4f electrons held in the core, so their levels are left out of the gap.", "check_against_measurements": "This method missed its check: for six elements, differences between mean shifts were 0.32 V off, where 0.25 was allowed and predicting no change gives 0.44. That supports a large change's direction, and not its size. The other quantities are unchecked. No measured shift was compared for Sm. No measured shift was compared for Zr.", "limits": "There is no silicon channel, gate metal or fixed charge, and the layer was put at the interface by hand. The potentials have no explicit long-range electrostatics. PET-MAD's energies favour large dipoles more than r²SCAN's do, so it probably exaggerates differences between layers. The slab's free faces can set its gap. The melt's height is fixed by an assumed volume for each oxide, which the added thickness mostly repeats.", "note": "This is one small glass. Its step scatters from glass to glass by 0.6 to 1.2 V, depending on the layer, so only the mean of many is a prediction. A state's shares are as our DFT code divides it among the atoms, and another division would give other shares.", "caution": "Some of these results are doubtful; see the notes after them.", "zero_of_the_shifts": "The blank only adds HfO₂ to HfO₂, which should shift nothing, yet its vacuum step lies 0.26 ± 0.05 V from that of the stack with no layer, for an unknown cause. So the zero of these shifts is unsure by about that much, and those from the blank were mostly more negative than the measured ones.", "threshold_shift_of_all_cells_V": {"mean": -0.406, "standard_error": 0.067, "cells": 128, "mean_from_the_stack_with_no_layer": -0.142}, "r2SCAN": {"vacuum_step_hafnia_less_silica_eV": -1.509, "slab_gap_eV": 4.151, "highest_filled_state_shares": {"Si": 0.0, "O": 0.93, "Hf": 0.03, "Sm": 0.02, "Zr": 0.02}, "lowest_empty_state_shares": {"Si": 0.0, "O": 0.41, "Hf": 0.56, "Sm": 0.03, "Zr": 0.0}, "threshold_shift_V": -0.795, "largest_force_left_eV_per_angstrom": 0.111, "dopants": {"Sm": {"effective_coordination_number": 5.75, "oxygen_bond_angstrom": 2.337, "share_of_its_oxygens_on_Si": 0.5, "share_of_its_oxygens_on_Hf": 0.5}, "Zr": {"effective_coordination_number": 6.09, "oxygen_bond_angstrom": 2.127, "share_of_its_oxygens_on_Si": 0.15, "share_of_its_oxygens_on_Hf": 0.77}}, "Si_O_Si_bridges": 42, "oxygens_on_one_Si": 12, "O_O_bonds": 0}, "structure_from_the_learned_potentials": {"cell_angstrom": [10.5, 10.5, 29.0], "elements": "Si O Si Si Si O O Si O O Si O O O O O Si O Si O O O O Si O Si Si O O O O Si O O O Si Si Si O O O Si Si Si Si O Si O O O O O O Si O O Si O O O O O O O O O Si O O Si O O Hf Hf O O O O Hf O Hf O O O O O O O Hf O O O O Hf Hf O O O Hf Hf O O Hf Hf O O O Hf O O O O O O O Hf Hf O Hf O O O O O O O O Hf O Hf O Hf Hf O O Hf O Hf O Hf O Hf Hf O O O O Sm O O Sm O Zr O Sm O Sm O O Sm O Zr O Sm O", "tags": "000101000001100001110101011000110100001110110110101011000011010011101011212221211122111211212222122122212211221122212211112211121211211221221111111111111111111111111", "positions_angstrom": [[4.517, 4.554, 6.034], [3.075, 4.313, 6.728], [4.161, 9.939, 6.051], [8.297, 8.142, 12.315], [8.043, 7.101, 6.117], [4.561, 0.884, 10.046], [4.951, 3.144, 5.378], [3.866, 0.668, 8.532], [1.1, 3.578, 8.394], [8.564, 9.489, 8.483], [5.426, 1.963, 6.395], [7.163, 0.632, 10.091], [2.54, 3.049, 14.244], [9.339, 2.092, 8.123], [1.422, 2.11, 6.287], [8.844, 5.83, 5.52], [1.598, 0.598, 6.868], [7.024, 7.114, 11.817], [5.896, 1.0, 11.089], [8.597, 9.072, 11.027], [9.036, 8.365, 6.179], [9.355, 2.568, 12.586], [6.899, 2.22, 6.96], [3.473, 3.958, 15.259], [2.257, 0.732, 8.346], [7.78, 2.669, 13.042], [7.678, 9.63, 9.813], [7.51, 6.721, 7.615], [4.508, 1.939, 7.749], [8.569, 0.456, 6.226], [4.362, 7.391, 11.301], [3.487, 7.488, 12.733], [5.689, 4.797, 7.141], [0.148, 6.023, 14.638], [2.621, 10.382, 5.832], [6.006, 6.187, 7.913], [9.541, 4.578, 6.236], [8.461, 1.982, 6.741], [7.651, 4.215, 13.605], [5.824, 6.154, 9.546], [1.962, 6.799, 12.703], [9.264, 9.726, 7.016], [0.418, 6.354, 13.067], [2.836, 10.475, 13.744], [1.624, 3.633, 6.841], [3.944, 3.656, 12.132], [2.767, 2.704, 12.629], [5.227, 0.574, 5.58], [6.33, 8.691, 9.798], [0.638, 4.596, 5.977], [2.82, 5.415, 15.508], [5.017, 7.252, 7.193], [1.296, 0.01, 14.347], [5.852, 7.398, 10.628], [9.304, 4.631, 7.87], [4.519, 5.859, 5.043], [5.155, 7.275, 5.566], [0.322, 10.137, 7.06], [9.794, 7.522, 12.7], [5.739, 0.014, 12.321], [6.736, 7.377, 5.182], [3.816, 0.36, 14.972], [4.384, 8.617, 5.145], [4.37, 9.854, 7.691], [4.989, 4.293, 14.826], [9.757, 3.563, 10.3], [10.388, 3.526, 11.779], [8.979, 3.137, 5.719], [3.205, 9.022, 13.11], [10.008, 3.449, 8.755], [10.435, 5.065, 12.244], [1.371, 2.946, 11.835], [3.61, 2.878, 22.436], [1.749, 6.343, 19.881], [8.853, 1.467, 21.951], [3.612, 1.506, 23.911], [1.862, 3.996, 22.134], [3.603, 2.544, 20.277], [0.111, 2.881, 22.432], [7.09, 2.606, 20.305], [5.372, 1.028, 19.775], [3.223, 7.704, 16.691], [5.358, 1.467, 21.95], [3.608, 6.766, 23.882], [0.155, 2.918, 16.383], [0.074, 7.902, 20.329], [7.325, 0.191, 19.286], [1.865, 9.252, 22.122], [5.405, 6.433, 19.774], [3.586, 0.003, 20.054], [7.11, 4.326, 23.955], [10.425, 5.365, 19.757], [3.607, 4.324, 23.957], [0.113, 8.136, 22.403], [5.358, 5.474, 23.52], [8.858, 3.993, 22.14], [8.779, 8.278, 18.276], [3.616, 9.562, 23.941], [8.863, 0.211, 23.528], [0.156, 9.184, 18.097], [5.358, 3.994, 22.145], [0.112, 4.326, 23.949], [7.113, 8.132, 22.407], [3.622, 3.747, 18.602], [0.109, 6.766, 23.874], [5.356, 6.721, 21.928], [1.931, 5.048, 18.115], [8.85, 6.856, 19.809], [5.367, 9.25, 22.126], [1.862, 6.726, 21.924], [1.832, 2.449, 18.4], [7.648, 3.796, 16.527], [7.107, 1.508, 23.912], [0.114, 9.563, 23.941], [0.112, 1.507, 23.902], [8.866, 1.357, 19.927], [3.614, 8.133, 22.404], [7.107, 6.766, 23.883], [6.926, 3.756, 18.44], [3.623, 7.804, 20.133], [0.123, 2.622, 20.297], [8.838, 2.674, 18.391], [8.854, 6.722, 21.925], [7.117, 9.563, 23.946], [3.595, 5.289, 20.013], [7.396, 6.477, 15.679], [2.068, 10.266, 18.001], [1.862, 5.474, 23.513], [7.762, 10.345, 16.223], [7.107, 2.88, 22.438], [10.482, 0.119, 19.605], [8.712, 5.193, 15.514], [8.86, 5.474, 23.515], [1.527, 7.654, 18.387], [7.06, 7.783, 20.343], [5.365, 0.212, 23.53], [1.866, 1.469, 21.949], [0.196, 3.799, 18.298], [8.862, 9.251, 22.123], [1.866, 0.212, 23.527], [5.353, 2.469, 18.384], [1.883, 1.082, 19.864], [3.6, 8.887, 18.369], [4.525, 6.727, 13.707], [0.281, 8.179, 16.228], [5.139, 10.216, 18.137], [7.346, 5.392, 19.52], [6.148, 10.272, 14.461], [5.846, 8.697, 15.915], [5.25, 5.004, 18.074], [1.864, 1.367, 16.266], [9.982, 5.445, 17.12], [1.444, 6.504, 16.509], [2.985, 1.1, 12.565], [5.078, 6.651, 15.987], [6.583, 2.458, 11.863], [9.864, 9.468, 14.87], [7.637, 1.595, 14.245], [7.961, 8.992, 13.635], [5.557, 4.832, 12.867], [5.443, 7.633, 18.197], [6.868, 9.185, 17.621], [10.291, 0.206, 16.689], [8.75, 1.828, 16.256], [3.41, 3.083, 16.605]]}, "structure_after_r2SCAN": {"cell_angstrom": [10.5, 10.5, 29.0], "elements": "Si O Si Si Si O O Si O O Si O O O O O Si O Si O O O O Si O Si Si O O O O Si O O O Si Si Si O O O Si Si Si Si O Si O O O O O O Si O O Si O O O O O O O O O Si O O Si O O Hf Hf O O O O Hf O Hf O O O O O O O Hf O O O O Hf Hf O O O Hf Hf O O Hf Hf O O O Hf O O O O O O O Hf Hf O Hf O O O O O O O O Hf O Hf O Hf Hf O O Hf O Hf O Hf O Hf Hf O O O O Sm O O Sm O Zr O Sm O Sm O O Sm O Zr O Sm O", "tags": "000101000001100001110101011000110100001110110110101011000011010011101011212221211122111211212222122122212211221122212211112211121211211221221111111111111111111111111", "positions_angstrom": [[4.517, 4.554, 6.034], [3.075, 4.313, 6.728], [4.161, 9.939, 6.051], [8.097, 7.797, 12.209], [8.043, 7.101, 6.117], [4.474, 0.818, 10.041], [4.951, 3.144, 5.378], [3.866, 0.668, 8.532], [1.1, 3.578, 8.394], [8.564, 9.489, 8.483], [5.426, 1.963, 6.395], [7.069, 0.423, 10.084], [2.205, 2.629, 14.08], [9.339, 2.092, 8.123], [1.422, 2.11, 6.287], [8.844, 5.83, 5.52], [1.598, 0.598, 6.868], [6.817, 6.833, 11.723], [5.782, 0.756, 11.056], [8.466, 8.786, 10.979], [9.036, 8.365, 6.179], [9.153, 2.161, 12.395], [6.899, 2.22, 6.96], [3.116, 3.504, 15.139], [2.257, 0.732, 8.346], [7.638, 2.27, 12.977], [7.597, 9.434, 9.772], [7.51, 6.721, 7.615], [4.508, 1.939, 7.749], [8.569, 0.456, 6.226], [4.164, 7.194, 11.205], [3.274, 7.125, 12.631], [5.689, 4.797, 7.141], [-0.108, 5.811, 14.629], [2.621, 10.382, 5.832], [6.006, 6.187, 7.913], [9.541, 4.578, 6.236], [8.461, 1.982, 6.741], [7.52, 3.776, 13.626], [5.71, 6.0, 9.496], [1.717, 6.513, 12.601], [9.264, 9.726, 7.016], [0.214, 6.012, 13.047], [2.54, 10.058, 13.684], [1.624, 3.633, 6.841], [3.716, 3.135, 11.987], [2.505, 2.233, 12.488], [5.227, 0.574, 5.58], [6.231, 8.5, 9.736], [0.638, 4.596, 5.977], [2.482, 4.967, 15.412], [5.017, 7.252, 7.193], [0.998, -0.503, 14.245], [5.674, 7.226, 10.574], [9.304, 4.631, 7.87], [4.519, 5.859, 5.043], [5.155, 7.275, 5.566], [0.322, 10.137, 7.06], [9.543, 7.076, 12.554], [5.558, -0.317, 12.19], [6.736, 7.377, 5.182], [3.471, 0.021, 14.921], [4.384, 8.617, 5.145], [4.37, 9.854, 7.691], [4.649, 3.788, 14.707], [9.632, 3.551, 10.276], [10.229, 3.16, 11.714], [8.979, 3.137, 5.719], [3.102, 8.634, 13.145], [10.008, 3.449, 8.755], [10.371, 4.575, 12.44], [1.157, 2.47, 11.611], [3.181, 2.329, 22.39], [1.366, 5.819, 19.843], [8.424, 0.918, 21.904], [3.183, 0.957, 23.864], [1.434, 3.447, 22.088], [3.204, 2.015, 20.216], [-0.318, 2.333, 22.385], [6.66, 2.098, 20.259], [4.954, 0.544, 19.722], [2.838, 7.272, 16.632], [4.93, 0.919, 21.904], [3.179, 6.217, 23.835], [-0.211, 2.504, 16.318], [-0.359, 7.409, 20.265], [6.926, -0.285, 19.226], [1.436, 8.704, 22.076], [4.997, 5.932, 19.736], [3.185, -0.517, 20.036], [6.682, 3.778, 23.908], [10.024, 4.877, 19.691], [3.178, 3.775, 23.91], [-0.315, 7.587, 22.356], [4.93, 4.925, 23.474], [8.43, 3.444, 22.093], [8.358, 7.785, 18.241], [3.188, 9.013, 23.894], [8.435, -0.337, 23.482], [-0.238, 8.67, 18.138], [4.93, 3.445, 22.098], [-0.316, 3.777, 23.903], [6.684, 7.584, 22.36], [3.227, 3.25, 18.54], [-0.319, 6.217, 23.828], [4.927, 6.172, 21.882], [1.563, 4.572, 18.063], [8.427, 6.358, 19.761], [4.939, 8.702, 22.079], [1.434, 6.177, 21.878], [1.445, 1.977, 18.361], [7.26, 3.452, 16.514], [6.679, 0.959, 23.865], [-0.314, 9.015, 23.894], [-0.316, 0.958, 23.855], [8.46, 0.881, 19.884], [3.186, 7.585, 22.358], [6.679, 6.217, 23.836], [6.523, 3.28, 18.395], [3.229, 7.272, 20.118], [-0.282, 2.119, 20.255], [8.443, 2.248, 18.372], [8.426, 6.174, 21.878], [6.688, 9.014, 23.899], [3.194, 4.754, 19.981], [7.126, 6.092, 15.539], [1.662, 9.769, 18.024], [1.433, 4.925, 23.466], [7.371, 9.867, 16.196], [6.679, 2.331, 22.391], [10.064, -0.359, 19.597], [8.404, 4.778, 15.458], [8.431, 4.925, 23.469], [1.201, 7.179, 18.406], [6.638, 7.27, 20.3], [4.937, -0.337, 23.483], [1.438, 0.921, 21.902], [-0.188, 3.34, 18.238], [8.434, 8.702, 22.077], [1.437, -0.337, 23.48], [4.955, 1.98, 18.311], [1.48, 0.583, 19.817], [3.203, 8.385, 18.368], [4.252, 6.257, 13.559], [-0.053, 7.731, 16.317], [4.72, 9.736, 18.097], [6.943, 4.899, 19.47], [5.782, 9.839, 14.393], [5.467, 8.224, 15.881], [4.846, 4.528, 18.043], [1.523, 0.865, 16.229], [9.656, 5.003, 17.064], [1.12, 6.061, 16.485], [2.68, 0.622, 12.462], [4.732, 6.126, 15.941], [6.406, 2.178, 11.84], [9.529, 8.982, 14.844], [7.459, 1.126, 14.094], [7.684, 8.573, 13.542], [5.34, 4.372, 12.724], [5.037, 7.158, 18.177], [6.466, 8.716, 17.589], [9.914, -0.258, 16.713], [8.355, 1.391, 16.202], [3.035, 2.665, 16.512]]}, "notes_on_the_results": {"known_limit": "Where our DFT code holds a lanthanide's 4f shell in the core, it uses pslibrary's PAW files with an added f projector. That projector was set by agreement with VASP, so a repeat in VASP isn't wholly independent. "}, "run_times": ["melt and quench of 2 cells with the learned potential PET-MAD, 64 runs (165 atoms): 2,221 to 6,675 s each on 4 vCPUs (AMD EPYC, Intel Xeon).", "r²SCAN relaxation in our DFT code, 128 runs (165 atoms): 161 to 1,222 s each on 16 vCPUs (AMD EPYC, Intel Xeon).", "HSE06 single point in our DFT code, 4 runs (165 atoms): 526 to 1,057 s each on 16 vCPUs (AMD EPYC, Intel Xeon)."]}